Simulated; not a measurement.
{"property": "adsorption energy", "adsorbate": "SiMe4", "adsorbate_name": "tetramethylsilane", "adsorbate_formula": "C4H12Si", "surface": "bare monoclinic HfO₂(001)", "series": ["Adsorption of trimethylsilyl compounds, Me3SiX, on bare monoclinic HfO₂(001), changing the group X", "Adsorption of the methylchlorosilanes on bare monoclinic HfO₂(001), changing the number of Cl", "Adsorption of the methylsilanes on bare monoclinic HfO₂(001), changing the number of methyl groups", "Adsorption of the compounds SiX4 on bare monoclinic HfO₂(001), changing the ligands", "Adsorption of SiMe4 on monoclinic HfO₂(001), changing how the surface is ended"], "definition": "The energy of the slab with one adsorbate, less those of the relaxed clean slab and the free adsorbate, so that a negative one means binding. It has no zero-point, thermal or spin–orbit term.", "method": "Plane-wave PAW DFT, with a dipole correction and Gaussian smearing of 0.01 eV, extrapolated to none. r²SCAN+rVV10 relaxed the slabs at a cutoff of 570 eV with the Γ point. rev-vdW-DF2, RPBE-D3, HSE06-D3 and ωB97M-V are self-consistent single points on those structures, at 510 eV (570 for ωB97M-V). D3 is the dftd3 library's, with zero damping for RPBE and Becke–Johnson damping for HSE06. The free adsorbate is in a box, at Γ, relaxed from a conformer that the learned potential OrbMol chose. The DFT code's cutoffs are the middle of a smooth edge, and its single points have its search for lower electronic states. The slab's runs have no spin, and that with the adsorbate was tested for a magnetic state.", "slab": "The slab was cut from the bulk crystal, with 4 trilayers, of which the lowest is held. Its back is bare and relaxed. Its cell has 64 O and 32 Hf, and one adsorbate on one side, which is 0.95 per nm².", "search": "The learned potential PET-MAD with D3 and another learned potential proposed poses from 240 starts and 48 further moves. DFT took a few steps in 10 trials, and went on to relax 4. The search was for the whole molecule, and didn't look for its reactions, whose products may lie much lower. Starts were put in contact, so a barrier may lie between the gas and a structure here.", "known_errors": "Against 25 measured energies of small molecules on bare MgO, TiO₂ and ZnO, r²SCAN+rVV10 passed our check. It missed them by 0.12 eV on average (20% of their mean), always binding too strongly, and changes between like cases by 0.08 eV (23%). The other methods' errors in the energies were 9% in rev-vdW-DF2, 17% in RPBE-D3, 24% in HSE06-D3 and 19% in ωB97M-V. None of those adsorbates had Si, so this case counts as unchecked. In 76 adsorptions of molecules on silicon and, less often, its oxide and nitride, mostly weak ones, the mean differences from our values corrected to CCSD(T) were 8% (0.05 eV) for r²SCAN+rVV10, 10% for rev-vdW-DF2, 12% for ωB97M-V, 15% for RPBE-D3 and 17% for HSE06-D3. In 70 random cases, two searches that were at least as thorough as this one differed by over 0.05 eV in five (by up to 1.2 eV, or about 50%), and in a sixth only one of them found a minimum with the molecule whole. So a lower structure is missed in a few per cent or more. In 25 cases, 1.3 to 2 times the area moved the energy by 0.02 eV on average (1%), and 0.19 at most. In 27 cases on nine crystalline faces, a slab half as thick again moved it by 0.01 eV on average (1%) and 0.08 at most, but on rutile TiO₂(110) the thickness moved it by up to 0.3 eV (12%).", "notes": ["The energies here count from a higher, metastable form."], "adsorption_energy_eV": {"r²SCAN+rVV10": -0.67, "rev-vdW-DF2": -0.48, "RPBE-D3": -0.5, "HSE06-D3": -0.77, "ωB97M-V": -0.71}, "agreement": "The 5 functionals agree on the sign. They span 0.29 eV, or 43% of r²SCAN+rVV10's value.", "log10_of_the_desorption_rate_per_s": {"about": "Only an estimate, which takes the binding energy for the barrier. Its prefactor of 1e16 per second is assumed, and could be off by two or three powers of ten. Each 0.1 eV of error in the energy is about another, and r²SCAN+rVV10 mostly binds too strongly, so the true rate is probably higher, and may lie outside the range. A reaction may come first.", "150 °C": {"r²SCAN+rVV10": 8, "range_over_the_functionals": [7, 10]}, "300 °C": {"r²SCAN+rVV10": 10, "range_over_the_functionals": [9, 12]}}, "in_r²SCAN+rVV10": {"geometry": {"about": "A bond here is a distance within 0.4 Å of the sum of two covalent radii, or 0.3 Å with H.", "binding": "1 of its C is bonded to 1 Hf of the surface.", "bonds_to_the_surface": {"adsorbate C (which had bonds to 3 H and 1 Si) to surface Hf (which had bonds to 5 O)": {"ang": [2.75], "bond_index_ICOBI": [0.15]}}, "height_of_its_lowest_C_over_the_outermost_O_ang": 1.67, "its_most_changed_bonds_free_and_adsorbed_ang": {"Si–C": [[1.872, 1.901], [1.873, 1.867], [1.873, 1.867], [1.873, 1.868]]}, "largest_move_in_the_slab_but_for_H_ang": {"O": 0.13}, "shortest_distance_to_its_periodic_images_ang": 5.76}, "parts_of_the_energy_eV": {"straining_the_slab": 0.13, "straining_the_adsorbate": 0.08, "between_its_periodic_images_without_the_slab": 0.0, "joining_the_two_in_those_shapes": -0.88}, "rVV10's_term_within_the_whole_eV": -0.36, "bader_charges_e": {"net_on_the_adsorbate's_atoms": 0.04, "at_its_closest_bonds_before_and_after": {"adsorbate C (which had bonds to 3 H and 1 Si)": [-0.72, -0.82], "surface Hf (which had bonds to 5 O)": [2.65, 2.67]}}, "dipole_of_the_free_adsorbate_debye": 0.0, "shift_of_the_vacuum_level_on_adsorption_eV": -0.63, "other_relaxed_structures": [{"binding": "Its C is near enough to the surface's Hf for a long or partial bond.", "closest_bonds": ["adsorbate C (which had bonds to 3 H and 1 Si) to surface Hf (which had bonds to 5 O), 2.93 Å"], "energy_from_the_same_zero_eV": -0.66}], "structure": {"about": "In Å, from the slab's nearest atom, with z along the outward normal.", "cell_ang": [[10.179, 0.0, 0.0], [0.0, 10.368, 0.0], [0.0, 0.0, 31.0]], "adsorbate": ["Si -0.14 1.88 3.12", "C 0.41 2.78 1.53", "H 1.19 3.50 1.79", "H -0.47 3.29 1.13", "H 0.81 1.99 0.88", "C -0.49 3.19 4.40", "H -1.28 3.87 4.07", "H -0.83 2.74 5.34", "H 0.40 3.79 4.62", "C -1.68 0.89 2.75", "H -2.46 1.51 2.29", "H -2.10 0.48 3.67", "H -1.46 0.06 2.08", "C 1.25 0.77 3.65", "H 2.17 1.33 3.83", "H 1.46 0.02 2.89", "H 1.01 0.24 4.58"], "nearest_atoms_of_the_slab": ["O 0.00 0.00 0.00", "O -2.35 2.71 -0.27", "O 0.02 5.37 0.00", "O 2.87 2.74 -0.31", "Hf 1.22 3.97 -0.81", "Hf -1.14 1.34 -1.10", "O 0.44 2.45 -1.95", "O -2.35 -2.45 -0.24", "O 2.50 0.08 -1.66", "Hf 1.25 -1.23 -0.91", "O -5.07 0.06 0.01", "Hf 3.98 1.33 -1.13"]}}, "orbital_levels_from_the_vacuum_eV": {"about": "A thin slab's edges differ from a thick crystal's, and may be those of either face. An empty level within 1.2 eV of the vacuum is left out.", "r²SCAN+rVV10": {"clean_slab_over_the_whole_zone": {"highest_filled": -7.39, "lowest_empty": -3.16}, "free_adsorbate": {"highest_filled": -7.26}, "with_the_adsorbate_on_the_mesh": {"highest_filled": -6.77, "lowest_empty": -2.51, "shares_of_those_on_the_adsorbate": [0.0, 0.0]}}, "HSE06": {"clean_slab_over_the_whole_zone": {"highest_filled": -8.09, "lowest_empty": -2.76}, "free_adsorbate": {"highest_filled": -7.92}, "with_the_adsorbate_on_the_mesh": {"highest_filled": -7.49, "lowest_empty": -2.14, "shares_of_those_on_the_adsorbate": [0.0, 0.0]}}}, "runs_below": "They are those on the slab with its adsorbate, and any that ran out of memory. The references' had like inputs, and are left out with their warnings. The first steps were stopped after six on purpose, which the DFT code can call a failure.", "run_times": ["relaxations with a learned potential, and not DFT (113 atoms): 44 s on one shared H100.", "search for poses with the learned potential PET-MAD-S 1.6.0 and D3 (113 atoms): 1,244 s on 16 vCPUs (AMD EPYC).", "r²SCAN+rVV10 first steps from several poses in the DFT code, 3 runs (113 atoms): 248 to 751 s each on 8 vCPUs (AMD EPYC, Intel Xeon).", "r²SCAN+rVV10 relaxation, 4 runs (113 atoms): 39 to 290 s each on 8 vCPUs (AMD EPYC, Intel Xeon).", "r²SCAN+rVV10 single point, 3 runs (113 atoms): 438 to 702 s each on 8 vCPUs (Intel Xeon).", "rev-vdW-DF2 and RPBE single points (113 atoms): 98 s on 8 vCPUs (Intel Xeon).", "HSE06 single point (113 atoms): 558 s on 8 vCPUs (AMD EPYC).", "run in the DFT code that needed more memory: 1,386 s on 8 vCPUs (Intel Xeon).", "ωB97M-V single point (113 atoms): 1,069 s on 16 vCPUs (AMD EPYC)."]}